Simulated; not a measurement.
{"formula": "SmAu3Al7", "space_group": "R-3c", "property": "surface energy and work function", "of": {"face": "(1 0 -1 1)", "terminations": ["AuAl, with Sm at 0.47 Å beneath it as cut", "Al, with Al at 0.14 Å, AuAl at 0.68 Å and Al at 1.23 Å beneath it as cut"]}, "method": {"name": "r²SCAN on a slab", "program": "our DFT code", "known_error": "In our r²SCAN tests, work functions were 0.2 eV too low on average and up to 0.7 (37 faces of 16 crystals), and five elements' mean surface energies within 21% of measurement; compounds' are untested."}, "notes": ["The surface stress is rough: in our test on one face of a metal, it went from 0.8 to 1.9 N/m with the mesh and the thickness.", "The cut breaks 13.4 Au–Al (2.58 to 2.66 Å), 10.0 Al–Al (2.80 to 2.89 Å), 10.0 Sm–Al (3.30 to 3.38 Å) and 5.0 Sm–Au (3.25 Å) bonds per nm², for the two new faces together.", "The slab's two sides differ, so its energy and stress are their means, and any pair of numbers is in the order of the terminations.", "The slab is bare and stoichiometric. A learned potential (PET-OMat) chose its cut and starting positions, from which r²SCAN relaxed it, with its middle held. A reconstruction may have been missed, and no other thickness was tried.", "The values leave out spin–orbit coupling.", "The remaining notes are on the crystal's structure and ground state.", "Sm is calculated as trivalent, with its 4f electrons held in the core, so their moment and levels are left out. Its PAW file is pslibrary's, regenerated with an added f projector that was set by agreement with VASP.", "The ground state's values with spin–orbit coupling are our DFT code's without it, plus the changes that VASP finds in r²SCAN, since our DFT code can't add it with our PAW files that hold 4f electrons in the core."], "structure": {"cell": {"a": 8.086, "c": 21.027}, "sites": [["Sm", "6b", 0, 0, 0], ["Au", "18e", 0.3235, 0, 0.25], ["Al", "6a", 0, 0, 0.25], ["Al", "36f", 0.01, 0.2045, 0.1371]], "relaxed_in": "r²SCAN", "starting_structure": "a measured one from the Crystallography Open Database", "slab": {"atoms": 44, "thickness_A": 13.3, "surface_cell": {"a": 8.09, "b": 8.42, "gamma": 118.7}}}, "values": {"mean_surface_energy_J_per_m2": 1.38, "work_function_eV": [3.89, 4.38], "mean_tensile_surface_stress_averaged_over_directions_N_per_m": 0.6, "outer_atoms_move_out_from_slab_middle_A": [{"Au": -0.36, "Al": -0.18}, {"Al": -0.28}]}, "ground_state": {"method": "r²SCAN", "program": "our DFT code", "energy_above_hull_meV_per_atom": 5, "magnetic_order_without_4f_moments": "none"}, "notes_on_the_results": {"notes": ["Another cut of this face gives 1.34 J/m², as the mean of its two sides."]}, "run_times": {"this_property": ["The learned potential PET-OMat, first guess at the structure, which DFT may not use (22 atoms): 10 s on 4 vCPUs (AMD EPYC).", "The learned potential PET-OMat, screening and relaxations of candidate slabs, 4 runs (at most 112 atoms): from 1.7 min (1 face) to 5.7 min (14 faces) on 16 vCPUs, summing to 11 min.", "Our DFT code, r²SCAN relaxation in a fixed cell, 6 runs (cell with vacuum): from 82 s (44 atoms, 25 k-points, 9 steps) to 18 min (88 atoms, 15 k-points, 11 steps) on 16 vCPUs, summing to 32 min.", "Our DFT code, r²SCAN single point, 11 runs: from 42 s (44 atoms, 49 k-points, cell with vacuum) to 6.8 min (88 atoms, 28 k-points, cell with vacuum) on 16 vCPUs, summing to 31 min.", "Together these used 20 vCPU-hours.", "These runs were for 6 cuts of its faces together."]}}